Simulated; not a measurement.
{"formula": "Tl2LaP2S7", "space_group": "C2/m", "property": "Bader charges", "method": {"name": "r²SCAN+rVV10, with Bader's analysis of the density", "program": "our DFT code", "known_error": "In our tests on over 100 crystals, our DFT code's and VASP's mean charges of an element differed by 0.01 e in the median, and by about 0.3 e at most, in perchlorates, where our DFT code's match a calculation with all the electrons."}, "notes": ["Sites are numbered by element in the order of the structure's list, and are given only where an element's atoms differ by 0.05 e or more.", "A Bader charge is not an oxidation state: in a salt it's usually smaller, and in an alloy it also counts how the atoms share the space.", "Our own script averages the atoms' charges, and gives any maximum of the density on a bond between two like atoms of a non-metal or metalloid to those atoms.", "The values leave out spin–orbit coupling.", "The remaining notes are on the crystal's structure and ground state.", "The gap in r²SCAN+rVV10 is typically 20 to 30% too narrow, by our tests."], "structure": {"cell": {"a": 20.618, "b": 6.639, "c": 9.272, "beta": 108.07}, "sites": [["Tl", "4i", 0.0096, 0, 0.252], ["Tl", "4i", 0.3154, 0, 0.6761], ["La", "4i", 0.3466, 0, 0.1628], ["P", "4i", 0.1645, 0, 0.0698], ["P", "4i", 0.4536, 0, 0.5349], ["S", "4i", 0.2133, 0, 0.906], ["S", "4i", 0.2324, 0, 0.2825], ["S", "4i", 0.4897, 0, 0.7618], ["S", "8j", 0.0994, 0.2504, 0.5592], ["S", "8j", 0.1028, 0.2451, 0.0417]], "relaxed_in": "r²SCAN+rVV10", "starting_structure": "a calculated one from the Materials Project"}, "values": {"mean_charges_e": {"Tl": 0.7, "La": 1.96, "P": 1.53, "S": -0.92}, "charges_of_unlike_sites_e": {"P1": 1.65, "P2": 1.41}, "mean_basin_volumes_Å3": {"Tl": 31.1, "La": 21.0, "P": 9.9, "S": 28.4}}, "ground_state": {"method": "r²SCAN+rVV10", "program": "our DFT code", "energy_above_hull_meV_per_atom": 0, "magnetic_order": "none"}, "run_times": {"this_property": ["Our DFT code, r²SCAN+rVV10 single point with Bader charges (24 atoms, 64 k-points): 21 s on 16 vCPUs (AMD EPYC)."]}}